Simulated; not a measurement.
{"property": "formation energy and charge levels of a defect in a 2D semiconductor or insulator", "host": "monolayer WS₂ (2H) under 4% biaxial tension", "formula": "WS2", "defect": "an adatom of W", "symbol": "W_ad", "series": ["Adatoms on monolayer WS₂ under 4% biaxial tension, with what is put in changing", "W_ad in monolayer WS₂, with the biaxial strain changing"], "method": "Plane-wave PAW DFT in our DFT code, on a free-standing monolayer that repeats only in its plane, with no symmetry and no vibrations. r²SCAN+rVV10 made 134 rough relaxations in a cell of 48 sites at one k-point, from different sites, remade bonds, random moves and net spins, and from the lowest neutral shapes among 120 relaxations in the learned potential PET-MAD and in another. r²SCAN+rVV10 relaxed the lowest few at each charge in the main cell of 108 sites at Γ, and HSE06, which has no dispersion here, relaxed the lowest few of those, and each charge's shape at the next. r²SCAN+rVV10 also tried HSE06's lowest. rev-vdW-DF2 relaxed only r²SCAN+rVV10's lowest, or failing that HSE06's. Each of these three functionals has its own lattice, which is strained and held. Forces were brought under 0.025 eV/Å. The charges from −2 to +2 were tried. The screened hybrid is a single point on HSE06's structure. It is r²SCAN with a share of exact exchange that follows the sheet's calculated screening, from 6% at short range to 100% at long range. Spin–orbit coupling is only in the values that name it, which are single points with any moment along the normal. Each listed charge's lowest state in the main cell was tested by our DFT code's search for lower electronic states. A charged cell is corrected to a lone defect by our own form of the dielectric-slab correction (after Komsa and others, Phys. Rev. X 4, 031044), with r²SCAN+rVV10's static polarisabilities and the far atoms' potentials.", "lab_check_and_known_error": "This kind missed its lab check for levels, sites and ionisation energies, and passed it for the type of doping. The levels were measured by tunnelling in Mo and W dichalcogenides on substrates, while these sheets are free, and are themselves uncertain by 0.1 to 0.35 eV. With spin–orbit shifts added, HSE06's one-electron levels missed 21 measured depths by 0.30 eV on average (14% of the gap, against a mark of 10%), mostly by being shallower, and ordered 87% of clearly different pairs rightly. Its charge transition levels missed 12 by 0.29 eV (15%), the screened hybrid's by 0.27 (14%), and both ordered only 55% rightly. HSE06 had the measured type of doping in 24 of 26 cases, and the site, shape or spin in 10 of 14, some of them measured on thicker crystals, and two hosts' ionisation energies missed by 3% on average. Before doubtful measurements were set aside those were 25 of 29, 10 of 15 and, for three hosts, 6%. No formation energy was checked against a measurement. In r²SCAN+rVV10, and mostly in Mo and W dichalcogenides, a cell about twice as large moved formation energies and levels by 0.02 eV on average (under 1% of the mean energy or gap), though a shallow carrier's can move by 0.2. In that functional VASP repeated 49 formation energies to 0.02 eV on average (0.7% of their mean size), and 99 levels to under 0.01 eV (0.3% of the gap). In 59 cases from across this kind, a search with three times the starts found an HSE06 state that was over 0.1 eV lower (4% of a typical gap) at 10 of 195 charges, by up to 0.85 eV, though at none in a Mo or W dichalcogenide.", "definitions": "A defect counts as named while its guests stay near their sites and no other atom leaves its own by most of a bond. Other defects of the same atoms, such as swaps, weren't searched in full. Charge transition levels are thermodynamic, between the lowest shapes and spins found at each charge, and include the weakly screened energy of charging a sheet in vacuum. Of the band gaps, only the screened hybrid's and G₀W₀'s have that energy too, so a level just beyond another method's edge (a negative depth) can be inside a free sheet's gap. The screened hybrid's depths can be a few tenths of an eV too large, as its gap is mostly wider than G₀W₀'s and lacks spin–orbit coupling. A substrate or a dielectric would narrow the gap, and make donors and acceptors shallower. A carrier spreads over the cell if its mean weight on the outer half of the atoms is over 60% of that on all. A charge that is only such a carrier isn't counted, and a method that doesn't hold a charge has no value for its levels. A defect that is positive at mid-gap acts as a donor, and one that is negative as an acceptor, while a neutral one may still be a deep trap. There two charges are given where a level lies within 0.1 eV, and a neutral defect's spread carrier counts as given up. The screening length is 2π times the in-plane polarisability. One-electron levels are Kohn–Sham eigenvalues above that method's valence band, aligned by the far atoms with no charge correction. They're among the ten bands on either side of the last filled one, less those that spread over the cell. Without spin or spin–orbit coupling each holds two electrons. HSE06's solid reservoirs have r²SCAN+rVV10's cells, which are scaled to its own minimum unless they hold layers, chains or molecules. In a limit that is rich in one of the host's elements, the monolayer sets the other's, and no further compound is considered. A method in which the monolayer is unstable against its elements has no such limits. Heights count from the bent sheet, and nearest atoms are in Å from the defect's middle, with z along the normal. Moments are Hirshfeld's. A small v is a vacancy.", "notes": ["In HSE06 and r²SCAN+rVV10 neutral W_ad is metastable, since the same atoms are lower as another defect, which is described at the end. No barrier between them was calculated, and no other neutral value is of that form.", "At the charge +2 the atoms ended in HSE06 as another defect than when neutral, or didn't settle, so the levels and the stable charges leave it out.", "At the charge -2, r²SCAN+rVV10 didn't hold a further electron at the defect.", "In HSE06 the charge +1 is stable over less than 0.15 eV, which is within the method's error."], "host_values": {"lattice_constants_Å": {"HSE06": [3.285], "r²SCAN+rVV10": [3.297], "rev-vdW-DF2": [3.3]}, "bonds_in_HSE06_Å": {"W–S": [2.43]}, "band_gap_eV": {"HSE06": 1.38, "screened hybrid": 1.91, "r²SCAN+rVV10": 1.02, "rev-vdW-DF2": 1.01, "r²SCAN+rVV10 with spin–orbit coupling": 0.99}, "valence_band_from_the_vacuum_eV": {"HSE06": -5.89, "screened hybrid": -6.17, "r²SCAN+rVV10": -5.69, "rev-vdW-DF2": -5.74, "r²SCAN+rVV10 with spin–orbit coupling": -5.67}, "static_screening_length_in_r²SCAN+rVV10_Å": 41.2, "formation_energy_eV_per_formula_unit": {"HSE06": -2.58, "r²SCAN+rVV10": -2.39, "rev-vdW-DF2": -2.34}}, "formation_energy_when_neutral_eV": {"caution": "Some of these results are doubtful; see the notes after them.", "from bcc W": {"HSE06": 5.41, "r²SCAN+rVV10": 5.37, "rev-vdW-DF2": 5.12}, "W-rich": {"HSE06": 5.41, "r²SCAN+rVV10": 5.37, "rev-vdW-DF2": 5.12}, "S-rich": {"HSE06": 8.0, "r²SCAN+rVV10": 7.76, "rev-vdW-DF2": 7.47}, "notes_on_the_results": {"caution": ["At the charge 0 the adatom has sunk in and pushed the atom under it towards the other face, nearly as a split interstitial, so this isn't a plain adatom's value. At the charge 0 the same atoms were 1.0 eV lower as another defect, in HSE06, which isn't counted."]}}, "energy_released_as_the_free_neutral_atom_joins_the_sheet_eV": {"HSE06": 2.25, "r²SCAN+rVV10": 2.99, "rev-vdW-DF2": 3.61}, "charge_with_the_Fermi_level_at_mid_gap": {"HSE06": "0", "screened hybrid": "0", "r²SCAN+rVV10": "0", "rev-vdW-DF2": "0"}, "charges_stable_within_the_gap": {"HSE06": [1, 0], "screened hybrid": [1, 0, -1]}, "charge_transition_levels": [{"transition": "(+1/0)", "caution": "Some of these results are doubtful; see the notes after them.", "from_the_vacuum_eV": {"HSE06": -5.81, "screened hybrid": -5.8, "r²SCAN+rVV10": -5.81, "rev-vdW-DF2": -5.88, "r²SCAN+rVV10 with spin–orbit coupling": -5.82}, "above_the_valence_band_eV": {"HSE06": 0.08, "screened hybrid": 0.36, "r²SCAN+rVV10": -0.12, "rev-vdW-DF2": -0.14, "r²SCAN+rVV10 with spin–orbit coupling": -0.14}, "below_the_conduction_band_eV": {"HSE06": 1.3, "screened hybrid": 1.54, "r²SCAN+rVV10": 1.14, "rev-vdW-DF2": 1.15, "r²SCAN+rVV10 with spin–orbit coupling": 1.13}, "notes_on_the_results": {"caution": ["At the charge 0 the adatom has sunk in and pushed the atom under it towards the other face, nearly as a split interstitial, so this isn't a plain adatom's value. At the charge +1 the same atoms were 0.9 eV lower as another defect, in HSE06, which isn't counted. At the charge 0 the same atoms were 1.0 eV lower as another defect, in HSE06, which isn't counted."]}}, {"transition": "(0/-1)", "caution": "Some of these results are doubtful; see the notes after them.", "from_the_vacuum_eV": {"HSE06": -4.43, "screened hybrid": -4.45, "r²SCAN+rVV10": -4.49, "rev-vdW-DF2": -4.52, "r²SCAN+rVV10 with spin–orbit coupling": -4.47}, "above_the_valence_band_eV": {"HSE06": 1.46, "screened hybrid": 1.72, "r²SCAN+rVV10": 1.2, "rev-vdW-DF2": 1.22, "r²SCAN+rVV10 with spin–orbit coupling": 1.2}, "below_the_conduction_band_eV": {"HSE06": -0.08, "screened hybrid": 0.19, "r²SCAN+rVV10": -0.19, "rev-vdW-DF2": -0.21, "r²SCAN+rVV10 with spin–orbit coupling": -0.21}, "notes_on_the_results": {"caution": ["At the charges 0 and -1 the adatom has sunk in and pushed the atom under it towards the other face, nearly as a split interstitial, so this isn't a plain adatom's value. At the charge 0 the same atoms were 1.0 eV lower as another defect, in HSE06, which isn't counted."]}}], "agreement_of_the_methods": "HSE06, r²SCAN+rVV10 and rev-vdW-DF2 agree on the sign of the formation energy from the elements, and span 0.29 eV, or 5% of the largest. HSE06, screened hybrid, r²SCAN+rVV10 and rev-vdW-DF2 agree on its charge at mid-gap. From the vacuum, the 4 functionals' (+1/0) levels span 0.08 eV, or 6% of HSE06's gap. From the vacuum, the 4 functionals' (0/-1) levels span 0.09 eV, or 7% of HSE06's gap.", "states": [{"charge": 1, "method": "HSE06", "net_spin_μB": 1, "structure": "One W lies 0.10 Å beyond the sheet's outer plane of atoms, in a hollow, with 4 S at 2.32 (×2), 2.53 and 2.62 Å and 3 W at 2.34 and 2.99 (×2) Å. Of the host's atoms, these have drawn apart: S–W from 2.43 to 3.53 Å (×2). The sheet bends by 0.1 Å across the cell.", "largest_moments_μB": ["W 0.52", "W 0.15", "W 0.15"], "Bader_charges_e": ["W +0.97"], "one_electron_levels_in_the_gap_eV": {"HSE06": ["1.09: up, empty, 76% on W, 24% on S", "0.82: down, empty, 71% on W, 29% on S", "1.21: down, empty, 77% on W, 23% on S"], "r²SCAN+rVV10 with spin–orbit coupling": ["0.32: empty", "0.69: empty", "0.79: empty", "0.95: empty"]}, "charge_correction_eV": 0.77, "nearest_atoms": ["W 0.00 0.00 1.59", "S 0.99 2.08 1.89", "S -1.30 -1.89 1.89", "W 0.81 -0.46 -0.56", "S 2.17 -1.26 1.29", "S -2.27 1.31 1.71", "W -2.54 -0.64 0.15", "W -0.71 2.52 0.15", "S 0.85 1.67 -1.53", "S -1.03 -1.57 -1.53"], "next_states_found": [{"higher_by_eV": {"HSE06": 0.19}, "net_spin_μB": 1, "structure": "One W lies 0.26 Å beyond the sheet's outer plane of atoms, in a hollow, with 3 S at 2.28 (×2) and 2.39 Å and 5 W at 2.31, 3.51 (×2) and 3.78 (×2) Å. Of the host's atoms, these have drawn apart: S–W from 2.43 to 3.46 Å (×2)."}]}, {"charge": 0, "method": "HSE06", "net_spin_μB": 0, "structure": "One W lies 1.50 Å from the sheet's middle plane, in a hollow, with 4 S at 2.33 (×2) and 2.56 (×2) Å and 3 W at 2.34 and 2.90 (×2) Å. Of the host's atoms, these have drawn apart: S–W from 2.43 to 3.56 Å and S–W from 2.43 to 3.57 Å. The sheet bends by 0.2 Å across the cell.", "Bader_charges_e": ["W +0.91"], "one_electron_levels_in_the_gap_eV": {"HSE06": ["0.06: filled, 69% on W, 31% on S", "1.31: empty, 77% on W, 24% on S"], "r²SCAN+rVV10 with spin–orbit coupling": ["0.00 (×2): filled", "0.10 (×2): filled", "0.90 (×2): empty"]}, "nearest_atoms": ["W 0.00 0.00 1.48", "S 1.05 2.04 1.86", "S -1.24 -1.93 1.86", "W 0.89 -0.52 -0.62", "S -2.21 1.27 1.72", "S 2.21 -1.27 1.24", "W -0.63 2.53 0.20", "W -2.50 -0.72 0.20", "S 0.91 1.66 -1.52", "S -0.98 -1.62 -1.52"], "next_states_found": [{"higher_by_eV": {"HSE06": 0.36}, "net_spin_μB": 2, "structure": "One W lies 0.16 Å beyond the sheet's outer plane of atoms, in a hollow, with 4 S at 2.30 (×2), 2.45 and 3.15 Å and 5 W at 2.32, 3.22 (×2) and 3.80 (×2) Å. Of the host's atoms, these have drawn apart: S–W from 2.43 to 3.56 Å (×2). The sheet bends by 0.1 Å across the cell."}]}, {"charge": -1, "method": "HSE06", "net_spin_μB": 1, "structure": "One W lies 1.43 Å from the sheet's middle plane, in a hollow, with 5 W at 2.31, 2.89 (×2) and 3.86 (×2) Å and 4 S at 2.33 (×2), 2.59 and 2.69 Å. Of the host's atoms, these have drawn apart: S–W from 2.43 to 3.58 Å (×2). The sheet bends by 0.2 Å across the cell.", "largest_moments_μB": ["W 0.28", "W 0.15", "W 0.14", "W 0.10", "W 0.08"], "Bader_charges_e": ["W +0.89"], "one_electron_levels_in_the_gap_eV": {"HSE06": ["0.10 (×2): up, filled, 64% on W, 36% on S", "0.77: up, filled, 71% on W, 29% on S", "0.21 (×2): down, filled, 65% on W, 35% on S"], "r²SCAN+rVV10 with spin–orbit coupling": ["0.09: filled", "0.13: filled", "0.17: filled", "0.24: filled", "0.74: filled"]}, "charge_correction_eV": 0.68, "nearest_atoms": ["W 0.00 0.00 1.41", "W 1.01 -0.58 -0.58", "S 1.05 2.02 1.87", "S -1.23 -1.93 1.87", "S -2.23 1.29 1.69", "S 2.32 -1.34 1.25", "W -0.64 2.55 0.21", "W -2.53 -0.72 0.21", "S -0.93 -1.60 -1.49", "S 0.92 1.61 -1.49", "S -2.27 1.31 -1.26"]}], "lowest_neutral_shapes_of_the_search": [{"method": "r²SCAN+rVV10, roughly, in the small cell", "above_the_lowest_eV": 0.0, "net_spin_μB": 0, "structure": "One W lies 1.50 Å from the sheet's middle plane, in a hollow, with 4 S at 2.31 (×2) and 2.57 (×2) Å and 5 W at 2.35, 2.88, 2.92, 3.86 and 3.88 Å. Of the host's atoms, these have drawn apart: S–W from 2.44 to 3.57 Å and S–W from 2.44 to 3.58 Å."}, {"method": "r²SCAN+rVV10, roughly, in the small cell", "above_the_lowest_eV": 0.37, "net_spin_μB": 2, "structure": "One W lies 0.16 Å beyond the sheet's outer plane of atoms, in a hollow, with 4 S at 2.29 (×2), 2.44 and 3.17 Å and 5 W at 2.33, 3.22 (×2) and 3.79 (×2) Å. Of the host's atoms, these have drawn apart: S–W from 2.44 to 3.57 Å and S–W from 2.44 to 3.58 Å."}, {"method": "r²SCAN+rVV10, roughly, in the small cell", "above_the_lowest_eV": 0.98, "net_spin_μB": 4, "structure": "One W lies 0.85 Å beyond the sheet's outer plane of atoms, in a hollow, with 3 S at 2.24 and 2.41 (×2) Å and 3 W at 2.54, 3.79 and 3.81 Å. Of the host's atoms, these have drawn apart: S–W from 2.44 to 3.53 Å."}, {"method": "r²SCAN+rVV10, roughly, in the small cell", "above_the_lowest_eV": 1.23, "net_spin_μB": 6, "structure": "One W lies 1.45 Å beyond the sheet's outer plane of atoms, in line with a site of W along the normal, with 3 S at 2.42 Å and 1 W at 2.94 Å."}], "the_same_neutral_atoms_as_another_defect": {"lower_by_eV": {"HSE06": 0.96, "r²SCAN+rVV10": 0.94}, "method": "HSE06", "net_spin_μB": 0, "structure": "One S lies 2.08 Å outwards and 0.33 Å sideways from a site of S, with 1 W at 2.12 Å. From it, that site's other neighbours are 3 W at 3.80 and 4.31 (×2) Å. One W lies 0.28 Å outwards and 0.79 Å sideways from a site of S, with 3 S at 2.12 and 2.54 (×2) Å and 4 W at 2.61 (×2), 3.08 and 3.48 Å."}, "run_times": ["r²SCAN+rVV10 single point in our DFT code (48 atoms): 14 s on 4 vCPUs (AMD EPYC).", "r²SCAN+rVV10 rough relaxations of the search, up to eight in turn, in our DFT code, 25 runs (49 atoms): 53 to 9,604 s each on 4 vCPUs (AMD EPYC, Intel Xeon).", "relaxations with a learned potential, and not DFT (49 atoms): 6 s on one shared H100.", "relaxations with the learned potential PET-MAD, and not DFT (49 atoms): 136 s on 16 vCPUs (AMD EPYC).", "r²SCAN+rVV10 single point in our DFT code, 6 runs (108 to 109 atoms): 23 to 172 s each on 16 vCPUs (AMD EPYC, Intel Xeon).", "r²SCAN+rVV10 relaxation in our DFT code, 11 runs (109 atoms): 77 to 532 s each on 16 vCPUs (AMD EPYC, AMD EPYC 9755, Intel Xeon, Intel Xeon 6975P-C).", "HSE06 single point in our DFT code (108 atoms): 100 s on 16 vCPUs (AMD EPYC).", "HSE06 relaxation in our DFT code, 11 runs (109 atoms): 12 to 27 s each on one H100.", "r²SCAN+rVV10 search for a lower electronic state in our DFT code, 5 runs (109 atoms): 241 to 507 s each on 16 vCPUs (AMD EPYC, Intel Xeon).", "HSE06 search for a lower electronic state in our DFT code, 5 runs (109 atoms): 31 to 52 s each on one H100.", "screened hybrid single point in our DFT code (108 atoms): 735 s on 16 vCPUs (AMD EPYC).", "screened hybrid single point with a search for a lower electronic state in our DFT code, 4 runs (109 atoms): 36 to 101 s each on one H100.", "rev-vdW-DF2 single point in our DFT code (108 atoms): 43 s on 16 vCPUs (Intel Xeon).", "rev-vdW-DF2 relaxation with a search for a lower electronic state in our DFT code, 4 runs (109 atoms): 41 to 130 s each on 16 vCPUs (AMD EPYC).", "r²SCAN+rVV10 spin–orbit single point in our DFT code (108 atoms): 14 s on one H100.", "r²SCAN+rVV10 spin–orbit single point with a search for a lower electronic state in our DFT code, 4 runs (109 atoms): 19 to 31 s each on one H100."]}